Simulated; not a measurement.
{"formula": "Ba5As3", "space_group": "P6_3/mcm", "property": "pair of antisites", "of": {"defect": "As and Ba on each other's sites", "charge": 0}, "method": {"name": "r²SCAN+rVV10 supercell, relaxed in a fixed cell", "program": "dft", "known_error": "It wasn't checked against measurement; in our tests larger cells changed it by up to 0.52 eV, and may change it by more where the two atoms aren't neighbours or leave their sites."}, "notes": ["Only the neutral defect was calculated, though in a crystal with a gap a charged one may cost less.", "An element's sites are numbered in the order in which the structure lists them.", "The remaining notes are on the crystal's structure and ground state.", "r²SCAN+rVV10 can choose the wrong magnetic order, or give one to a crystal that really has none."], "caution": "The crystal's structure or ground state is in some doubt; see the notes after the results.", "values": {"energy_to_exchange_two_nearby_atoms_eV": null}, "structure": {"cell": {"a": 9.472, "c": 7.598}, "sites": [["Ba", "4d", "1/3", "2/3", 0], ["Ba", "6g", 0.2574, 0, 0.25], ["As", "6g", 0.6079, 0, 0.25]], "relaxed_in": "r²SCAN+rVV10", "starting_structure": "a calculated one from the Materials Project"}, "ground_state": {"method": "r²SCAN+rVV10", "program": "dft", "energy_above_hull_meV_per_atom": 0, "magnetic_order": "ferromagnetic", "kind_of_order_is_decided_in_this_method": false}, "notes_on_the_results": {"notes": ["Its energy isn't settled. Of the 40 atoms over 5.3 Å away, it moves 7 by more than the 0.5 Å that is allowed. The largest such move is Ba's 0.87 Å, so the supercell may be too small for it, or the crystal unstable. The crystal itself has a lower form, into which the defect lets it relax. With both atoms back on their own sites, the supercell of 64 atoms relaxes to 4 meV per atom under the crystal, or 0.25 eV in all. There Ba has moved furthest, by 0.46 Å, and to within 0.1 Å the space group is C2/m. A pair that lies 1.94 eV above the cheapest fails a check. Of the 35 atoms over 5.3 Å away, it moves 9 by more than the 0.5 Å that is allowed. The largest such move is Ba's 0.89 Å, so the supercell may be too small for it, or the crystal unstable. In a supercell of 64 atoms that repeats every 12.1 Å, the calculation gave 2.85 eV for the exchange of As–Ba2 (3.27 Å). The swap is set against the supercell relaxed without it, which lies 0.25 eV under the undistorted crystal. A lone swap's energy in this crystal may be very different, so nothing here counts as a value. As–Ba1 (3.48 Å), As–Ba2 (3.32 Å) and As–Ba2 (4.01 Å) don't count, since on relaxing one of the two atoms goes back to its own site. But the exchange of As–Ba2 (4.01 Å) then leaves another defect, with an atom of As 3.4 Å from the nearest As site. That takes only about 1.6 eV, on the relaxation's k-points and with no further check, so the crystal may disorder more easily than its swap suggests.", "The remaining notes are on the crystal's structure and ground state.", "The magnetic order is undecided, since a rougher run with opposed spins, which are slight within the atomic spheres, ended near or below parallel spins and wasn't followed up.", "In r²SCAN+rVV10, a gap as narrow as this crystal's is often half the real one, or less."]}, "run_times": {"this_property": ["The learned potential PET-OMat, relaxations of a supercell with an antisite pair, 2 runs (64 atoms, 3 defect positions): 1.7 to 1.9 min each on 16 vCPUs (AMD EPYC).", "r²SCAN+rVV10 relaxation in a fixed cell, 8 runs (64 atoms, 9 k-points, spin-polarised): from 5.8 min (9 steps) to 56 min (48 steps) on 16 vCPUs (Intel Xeon), summing to 3.1 h.", "r²SCAN+rVV10 single point, 12 runs (spin-polarised): from 72 s (16 atoms, 72 k-points) to 7.5 min (64 atoms, 18 k-points) on 16 vCPUs (Intel Xeon), summing to 47 min.", "r²SCAN+rVV10 single point (16 atoms, 36 k-points, spin-polarised): 72 s on 4 vCPUs (Intel Xeon).", "Together these used 63 vCPU-hours.", "Its runs, timed or not, include those on the perfect crystal."]}}